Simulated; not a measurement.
{"film": "amorphous Ga₂O₃", "guest": "Re", "charge": "+5", "method": "Plane-wave PAW DFT in our DFT code, at Γ, in fixed periodic cells with one added atom of the guest. Many starts were proposed by a learned potential, and r²SCAN found every structure here, with a cutoff of 330 eV, coarse grids and a held total spin. Energies are single points at those structures, with a free spin and the program's search for lower electronic states, in r²SCAN, r²SCAN+rVV10 and PBEsol at 570 eV, and in HSE06 and DD-PBE0 at 510 eV. (The cutoffs are smooth, and the program's warnings quote their upper ends, 10% higher.) Another method may prefer another site, spin or path than r²SCAN's. DD-PBE0 is PBE0 with 1/ε∞ of exact exchange, here 0.29. A full shell with a wide gap was tested for a magnetic state only in r²SCAN. There is no spin–orbit coupling, and no thermal or zero-point term. A cell's highest filled and lowest empty Kohn–Sham levels are given where they lie at the guest, shifted for its images, which can put them outside the gap.", "cells": "The film is modelled by 6 periodic cells, with no surface, which were chosen from 8 for a low energy and a wide gap. First the learned potential PET-MAD-S 1.6 quenched them from the melt at a median rate of about 50 K/ps, with springs to keep hot anions from pairing. r²SCAN, in an earlier build of our DFT code, then aged each by keeping whichever of over 100 local disturbances lowered it, and r²SCAN+rVV10 relaxed it to zero stress. This record uses 2 of them.", "check_against_measurements": "This film and charge haven't been checked. In the method's main check, which it missed, singly charged ions' barriers in SiO₂ and As₂Se₃ were about a quarter too low. Six looser comparisons were from 56% too low to 31% too high, and four disputed or doubtful measurements were missed by factors of 2 to 9.", "known_errors": "Cells' barriers scatter by a median 21% of their mean. A missed chain leaves a barrier too high, and a missed site too low. Searched twice as hard from another seed, 11 barriers under 2.8 eV moved by a mean of 7% (37% at worst). Higher ones are usually too high: 11 moved by a mean of 12% (39% at worst), mostly downwards. The RPA, at r²SCAN's structures, differed from 113 full shells' barriers by a mean of 4%, and VASP's r²SCAN from 14 barriers by 1%. In cells four times as large, 9 barriers at charge +1 moved by a mean of 1.4%, and 3 other saddles weren't found again. Real films have rarer and deeper traps, and other defects, than a few small cells do.", "film_alone": {"atoms_in_a_cell": {"Ga": 42, "O": 63}, "density_g_per_cm3": 5.33, "r²SCAN_permittivity_at_Γ_as_a_median_of_three_cells": {"static": 11.27, "optical": 3.47}, "gap_at_Γ_eV": {"r²SCAN": 2.6, "r²SCAN+rVV10": 2.55, "PBEsol": 1.95, "HSE06": 3.78, "DD-PBE0": 4.93}}, "definitions": "A cell's barrier is the highest top on the lowest chain of hops found that takes the guest from its lowest site to a site at least 10 Å away, and counts from the lowest site. The search, in r²SCAN, pulled the guest from the low sites in many directions, ran elastic bands between some of them, converged the saddles that mattered, and relaxed to both sides of each. The other methods were run only at the first site and r²SCAN's one or two highest tops, so they can miss their own highest. It's that atom's own barrier, with no field and no other defect. The charge is the whole cell's, and the barrier has no correction for its images. The film's strain energy is that of its atoms as they stand, with the guest taken away, over the untouched film. Its lasting change compares the last site with the first, each emptied and relaxed. Two of the film's atoms count as bonded up to 0.33 Å over their covalent radii's sum, unless both are Si, Ge, B or P and they share two or more N, O or C neighbours. A bond is listed as broken or made only if their distance also changes by over 0.5 Å, and a metal's contacts with metals, Si or Ge aren't listed.", "this_charge's_mean_energy_over_the_stablest_at_mid-gap_eV": {"HSE06": 0.26}, "methods_spread_percent_of_r²SCAN's": 3, "methods_agree_on_the_cells'_order": false, "by_cell": {"cell 1": {"search": "264 pulls and 7 bands met 230 sites and 14 converged saddles, in 15,477 force calls, of which the last 5,680 gained little or nothing.", "r²SCAN": {"first_site": {"film's_bonds_changed": {"broken": {"Ga–O": 16}, "made": {"Ga–O": 10}}, "neighbours_Å": "O 1.71, O 1.87, O 1.90, O 1.95, O 2.09", "guest's_Bader_charge_e": 2.59, "cell's_moment_μB": 0, "highest_filled_level": {"over_the_film's_valence_edge_eV": 0.32, "share_on_the_guest": 0.54}, "film's_strain_energy_eV": 12.16, "atoms_within_3.6_Å_of_the_guest_xyz": "O -1.30 -0.24 1.08; O 1.50 -1.04 0.38; O 0.99 1.31 0.94; O -0.12 1.35 -1.40; O -0.26 -1.23 -1.67; Ga 2.30 0.09 1.77; Ga -0.61 0.65 -3.09; Ga 0.98 2.89 -1.41; O -0.47 -2.55 2.20; Ga -1.93 -1.86 -2.30"}, "highest_top": {"distance_from_the_lowest_site_Å": 7.0, "film's_bonds_changed_since_then": {"broken": {"Ga–O": 36}, "made": {"Ga–O": 30}}, "neighbours_Å": "O 1.73, O 1.81, O 1.81, O 1.91, Ga 2.54", "guest's_Bader_charge_e": 2.35, "cell's_moment_μB": 0, "highest_filled_level": {"over_the_film's_valence_edge_eV": -0.05, "share_on_the_guest": 0.33}, "film's_strain_energy_eV": 17.77, "atoms_within_3.6_Å_of_the_guest_xyz": "O -1.07 1.30 0.39; O -0.97 -1.41 0.57; O 0.94 0.83 -1.31; O 1.48 -0.58 1.05; Ga -0.29 -1.37 -2.13; O 1.41 -2.00 -1.38; Ga 0.37 -1.14 2.58; O -2.02 -0.60 -1.97; Ga 0.45 2.63 -1.19; O -0.93 0.23 2.84; Ga 2.26 -2.35 0.27; Ga 2.38 2.07 1.23; Ga -0.54 1.97 2.71; O 1.29 1.71 2.66; Ga -0.94 -3.28 0.31; O 1.18 3.20 0.39; O 0.76 -2.96 1.58; O 3.34 1.27 -0.02"}, "hops": [{"top_eV": 3.07, "top_is": "the highest point of a pull or a band, as no saddle converged", "neighbours_at_the_top_Å": "O 1.76, O 1.82, O 1.98, O 2.08, O 2.23", "next_site_eV": 1.12, "neighbours_there_Å": "O 1.74, O 1.95, O 1.95, O 2.00, O 2.11, O 2.13", "guest_moves_Å": 1.8, "film's_largest_move_Å": 0.9, "lesser_sites_passed": 1}, {"top_eV": 4.09, "neighbours_at_the_top_Å": "O 1.71, O 1.85, O 2.00, O 2.00, O 2.11, O 2.49", "next_site_eV": 2.91, "neighbours_there_Å": "O 1.82, O 1.83, O 2.04, O 2.08, O 2.22, O 2.36, O 2.36", "guest_moves_Å": 1.0, "film's_largest_move_Å": 2.7, "lesser_sites_passed": 1}, {"top_eV": 4.93, "neighbours_at_the_top_Å": "O 1.77, O 1.78, O 1.99, O 2.17, O 2.18, O 2.51", "next_site_eV": 0.04, "neighbours_there_Å": "O 1.75, O 1.84, O 1.93, O 1.94, O 2.15, O 2.23", "guest_moves_Å": 2.0, "film's_largest_move_Å": 1.5, "lesser_sites_passed": 2}, {"top_eV": 5.1, "top_is": "the highest point of a pull or a band, as no saddle converged", "neighbours_at_the_top_Å": "O 1.67, O 1.96, O 1.96, O 2.10, O 2.27", "next_site_eV": 1.58, "neighbours_there_Å": "O 1.70, O 1.71, O 1.97, O 2.01", "guest_moves_Å": 3.9, "film's_largest_move_Å": 2.4, "lesser_sites_passed": 4}, {"top_eV": 6.01, "neighbours_at_the_top_Å": "O 1.73, O 1.81, O 1.81, O 1.91, Ga 2.54", "next_site_eV": 4.1, "neighbours_there_Å": "O 1.75, O 1.92, O 1.93, O 2.01, O 2.11, O 2.27", "guest_moves_Å": 5.3, "film's_largest_move_Å": 2.1, "lesser_sites_passed": 7}, {"top_eV": 5.47, "neighbours_at_the_top_Å": "O 1.75, O 1.85, O 1.91, O 2.08, O 2.08", "next_site_eV": 4.03, "neighbours_there_Å": "O 1.70, O 2.02, O 2.03, O 2.06, O 2.08, O 2.16", "guest_moves_Å": 1.0, "film's_largest_move_Å": 1.3}], "film's_bonds_changed_at_the_end": {"broken": {"Ga–O": 38}, "made": {"Ga–O": 36}}, "lasting_change_in_the_film_eV": 3.05}}, "cell 2": {"search": "488 pulls and 20 bands met 431 sites and 16 converged saddles, in 30,784 force calls, of which the last 4,051 gained little or nothing. It had gone on from a lower site that was found after it first ended.", "r²SCAN": {"lowest_site": {"film's_bonds_changed": {"broken": {"Ga–O": 22}, "made": {"Ga–O": 14}}, "neighbours_Å": "O 1.73, O 1.87, O 1.95, O 1.96, O 1.98, O 2.12", "guest's_Bader_charge_e": 2.79, "cell's_moment_μB": 2.0, "guest's_Hirshfeld_moment_μB": 0.73, "film's_strain_energy_eV": 13.92, "atoms_within_3.6_Å_of_the_guest_xyz": "O 0.33 -1.31 -1.08; O -0.43 0.78 1.64; O 0.50 1.46 -1.19; O -1.79 0.66 -0.43; O 1.87 0.25 0.59; O -0.82 -1.67 1.01; Ga -2.34 -0.20 -1.90; Ga -1.45 -0.76 2.55; Ga 2.88 0.13 -0.99; Ga -0.13 3.11 -0.53; Ga 2.17 -0.15 2.38; Ga -2.45 1.76 1.15; Ga 0.50 0.66 -3.15; Ga -1.70 -2.88 -0.09; O -1.11 -0.35 -3.24; O -2.93 0.08 1.87; O 0.87 -1.29 3.14; O 2.26 0.15 -2.70; O -2.40 -2.07 -1.62"}, "highest_top": {"distance_from_the_lowest_site_Å": 4.7, "film's_bonds_changed_since_then": {"broken": {"Ga–O": 9}, "made": {"Ga–O": 15}}, "neighbours_Å": "O 1.78, O 1.84, O 1.87, O 1.96, O 2.62", "guest's_Bader_charge_e": 2.42, "cell's_moment_μB": 2.0, "guest's_Hirshfeld_moment_μB": 1.4, "highest_filled_level": {"over_the_film's_valence_edge_eV": -0.52, "share_on_the_guest": 0.49}, "film's_strain_energy_eV": 12.47, "atoms_within_3.6_Å_of_the_guest_xyz": "O 0.68 -0.55 -1.55; O 0.22 1.60 0.89; O -1.49 -0.85 0.75; O 1.40 -0.62 1.22; O -0.84 1.66 -1.85; Ga 2.12 1.12 1.27; Ga -2.61 0.70 1.19; Ga 2.38 0.24 -1.81; O -2.18 -0.85 -2.01; O 2.71 1.45 -0.43; Ga -2.24 -2.08 -0.60; O -0.68 -2.92 -1.54; Ga -2.57 0.99 -2.07; Ga -0.67 -1.53 -3.06; O -3.35 1.22 -0.38"}, "hops": [{"top_eV": 2.96, "neighbours_at_the_top_Å": "O 1.71, O 1.80, O 1.89, O 2.21, O 2.76", "next_site_eV": 0.33, "neighbours_there_Å": "O 1.83, O 1.85, O 1.99, O 2.01, O 2.07, O 2.16", "guest_moves_Å": 2.7, "film's_largest_move_Å": 3.3, "lesser_sites_passed": 10}, {"neighbours_at_the_top_Å": "O 1.78, O 1.84, O 1.87, O 1.96, O 2.62", "next_site_eV": 3.05, "neighbours_there_Å": "O 1.72, O 1.84, O 1.87, O 1.89, O 1.96", "guest_moves_Å": 4.4, "film's_largest_move_Å": 2.5, "lesser_sites_passed": 6}, {"top_eV": 5.03, "top_is": "the highest point of a pull or a band, as no saddle converged", "neighbours_at_the_top_Å": "O 1.75, O 1.87, O 1.96, O 1.96, O 2.63, Ga 2.87", "next_site_eV": 1.48, "neighbours_there_Å": "O 1.75, O 1.83, O 1.83, O 1.89, O 2.02", "guest_moves_Å": 1.2, "film's_largest_move_Å": 2.0}, {"top_eV": 5.76, "top_is": "the highest point of a pull or a band, as no saddle converged", "neighbours_at_the_top_Å": "O 1.79, O 1.85, O 1.97, O 2.00, O 2.29", "next_site_eV": 0.97, "neighbours_there_Å": "O 1.77, O 1.86, O 1.90, O 1.97, O 2.17", "guest_moves_Å": 0.6, "film's_largest_move_Å": 1.1, "lesser_sites_passed": 1}, {"top_eV": 5.78, "top_is": "the highest point of a pull or a band, as no saddle converged", "neighbours_at_the_top_Å": "O 1.73, O 1.82, O 1.83, O 2.23, O 2.63, Ga 2.78", "next_site_eV": 2.55, "neighbours_there_Å": "O 1.74, O 1.77, O 1.82, O 1.95, O 2.23", "guest_moves_Å": 2.6, "film's_largest_move_Å": 3.9}, {"top_eV": 4.96, "top_is": "the highest point of a pull or a band, as no saddle converged", "neighbours_at_the_top_Å": "O 1.74, O 1.82, O 1.83, O 1.86, O 2.32", "next_site_eV": 1.52, "neighbours_there_Å": "O 1.81, O 1.84, O 1.94, O 2.00, O 2.12, O 2.47", "guest_moves_Å": 1.0, "film's_largest_move_Å": 1.1}], "film's_bonds_changed_at_the_end": {"broken": {"Ga–O": 21}, "made": {"Ga–O": 21}}, "lasting_change_in_the_film_eV": 1.94}}}, "doubts": ["Some of these results are doubtful; see the notes after them."], "notes_on_the_results": {"doubts": ["In cell 1 the guest leaves the film damaged, so a lower way probably exists, which may be a collective one.", "At the lowest site in cell 2, in r²SCAN, r²SCAN+rVV10, PBEsol, HSE06 and DD-PBE0, an electron lies in the film, away from the guest.", "At the lowest site in cell 2, the state in PBEsol has a moment of about 0 μB, but the structure was found with 2.", "At the lowest site in cell 2, the program questions the state or energy in HSE06 and DD-PBE0 (gap_may_close).", "In cell 2 the guest leaves the film damaged, so a lower way probably exists, which may be a collective one."]}, "run_times": ["further relaxations at one charge, in r²SCAN at the searches' cutoff, in our DFT code, 2 runs (106 atoms): 111 to 158 s each on one H100.", "a stretch of the search for hops, in r²SCAN at the searches' cutoff, in our DFT code, 6 runs (106 atoms): 327 to 3,106 s each on one H100.", "searches for saddles and their ends with a learned potential, and not DFT, 6 runs (106 atoms): 448 to 936 s each on one shared H100.", "single points in r²SCAN, with the search for lower states, in our DFT code, 9 runs (105 to 106 atoms): 104 to 2,248 s each on 8 vCPUs (AMD EPYC 9755).", "single points in r²SCAN, then r²SCAN+rVV10, then PBEsol, with the search for lower states, in our DFT code, 5 runs (106 atoms): 332 to 521 s each on 8 vCPUs (AMD EPYC 9755).", "single points in HSE06, then DD-PBE0, with the search for lower states, in our DFT code, 5 runs (106 atoms): 32 to 48 s each on one H100.", "relaxations of the film with the guest taken out, in r²SCAN at the searches' cutoff, in our DFT code, 3 runs (105 atoms): 446 to 658 s each on 4 vCPUs (AMD EPYC 9755)."]}